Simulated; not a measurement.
{"formula": "Pd2HfF8", "space_group": "C2/m", "property": "electric field gradients and quadrupole couplings", "method": {"name": "r²SCAN", "program": "dft", "known_error": "In our tests on 74 crystals, none a known magnet or with a U, 83 quadrupole couplings lay typically 10% from the measured ones, but small ones can be far off, and in four salts with nearly degenerate d orbitals Fe's Mössbauer splittings were mostly 1.6 to 3 times too large."}, "notes": ["The gradients are for atoms at rest. Vzz is the tensor's principal value of largest size. A coupling is the size of eQVzz/h, for the isotope's tabulated quadrupole moment Q (Stone, IAEA, INDC(NDS)-0833, 2021). A site's number counts its element's sites in the structure's order.", "Spin–orbit coupling is left out, which can move the gradients at and beside Hf. In our tests it moved some heavy elements' by next to nothing, and Bi's in Bi₂Se₃ by over half.", "The gradients are those of the magnetic state, whose order, uneven filling of the orbitals or slight distortion can give a site a gradient or an asymmetry that the structure's symmetry forbids. Where it makes a site's atoms differ, the largest is given. An NQR line leaves out the hyperfine field of that order, which would split it.", "The remaining notes are on the crystal's structure and ground state.", "r²SCAN can choose the wrong magnetic order, or give one to a crystal that really has none."], "caution": "The crystal's structure or ground state is in some doubt; see the notes after the results.", "values": {"sites": {"Pd": {"Vzz_1e21_V_per_m2": null}, "Hf": {"Vzz_1e21_V_per_m2": 16.3, "asymmetry": 0.18, "Vzz_axis": "at 65° to its shortest bond (to F)", "isotope": "177Hf", "quadrupole_coupling_size_MHz": 1329, "highest_NQR_line_MHz": 284}, "F1": {"Vzz_1e21_V_per_m2": 9.24, "asymmetry": 0.14}, "F2": {"Vzz_1e21_V_per_m2": -12.2, "asymmetry": 0.76}, "F3": {"Vzz_1e21_V_per_m2": 8.98, "asymmetry": 0.15}}}, "structure": {"cell": {"a": 9.631, "b": 7.233, "c": 4.443, "beta": 96.59}, "sites": [["Pd", "4i", 0.377, 0, 0.7351], ["Hf", "2a", 0, 0, 0], ["F", "4i", 0.1534, 0, 0.7352], ["F", "4i", 0.3969, 0, 0.2407], ["F", "8j", 0.1057, 0.2013, 0.2388]], "relaxed_in": "r²SCAN", "starting_structure": "a calculated one from the Alexandria database"}, "ground_state": {"method": "r²SCAN", "program": "dft", "energy_above_hull_meV_per_atom": 69, "magnetic_order": "antiferromagnetic"}, "notes_on_the_results": {"notes": ["In 10²¹ V/m², Vzz comes out as +3.8 (asymmetry 0.39) at Pd. That isn't given as a value, since it's what is left of large parts that cancel, on which our codes have disagreed.", "The remaining notes are on the crystal's structure and ground state.", "Without a U, the gap in r²SCAN of a compound with moments on an open d shell can be several times too narrow."]}, "run_times": {"this_property": ["r²SCAN single point with electric field gradients (22 atoms, 144 k-points, spin-polarised): 39 s on 16 vCPUs (AMD EPYC)."]}}